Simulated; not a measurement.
{"formula": "Ti2SnC", "space_group": "P6_3/mmc", "property": "relaxed structure and ground state", "method": {"name": "BLYP", "program": "dft", "in_general": "The crystal is relaxed with density functional theory in a plane-wave PAW code, using BLYP, a GGA functional, with spin. DFT starts from a learned potential's guess (PET-MAD or PET-OMat) where that lies near the starting structure, and from the starting structure too where the guess goes far. A few collinear magnetic orders are tried wherever a moment survives, and the relaxation keeps the starting symmetry unless such an order lowers it. All this is at 0 K, for perfectly ordered crystals, without zero-point energy, spin–orbit coupling, a Hubbard U or long-range dispersion forces."}, "structure": {"cell": {"a": 3.227, "c": 13.947}, "sites": [["Ti", "4f", "1/3", "2/3", 0.5794], ["Sn", "2c", "1/3", "2/3", 0.25], ["C", "2a", 0, 0, 0]], "relaxed_in": "BLYP", "starting_structure": "a calculated one from the Materials Project", "before_relaxation": {"space_group": "P6_3/mmc", "cell": {"a": 3.17, "c": 13.695}, "sites": [["Ti", "4f", "1/3", "2/3", 0.5813], ["Sn", "2c", "1/3", "2/3", 0.25], ["C", "2a", 0, 0, 0]]}}, "values": {"volume_Å3_per_atom": 15.72, "density_g_per_cm3": 5.98, "formation_energy_eV_per_atom": -0.614, "band_gap_eV": 0.0, "magnetic_order": "none"}, "notes_on_the_results": {"notes": ["Relaxed Ti₂SnC: space group P6_3/mmc, 8 atoms in the primitive cell, 15.72 Å³ per atom, 5.98 g/cm³", "Neighbours: Ti has 3 C at 2.17 Å, 9 Ti (3 at 2.89 and 6 at 3.23 Å) and 3 Sn at 3.02 Å. Sn has 6 Ti at 3.02 Å and 6 Sn at 3.23 Å [anticuboctahedron]. C has 6 Ti at 2.17 Å [CTi₆ octahedron, angles 84 to 96°].", "Formation energy: −0.614 eV per atom, from hcp Ti (space group P6_3/mmc), grey Sn (space group Fd-3m) and graphite (space group P6_3/mmc).", "Magnetism: no moments. No lower state came from starting with parallel spins.", "Band gap (BLYP): none, so it is a metal. The density of states at the Fermi level, averaged over about 0.1 eV, is 0.52 per eV per atom."]}, "run_times": {"this_calculation": ["BLYP single point, 5 runs (8 atoms): from 5 s (363 k-points, light settings) to 10 s (900 k-points) on 4 vCPUs, summing to 37 s.", "BLYP relaxation, 2 runs (8 atoms): 12 s (432 k-points, 6 steps) and 13 s (900 k-points, 5 steps) on 4 vCPUs (Intel Xeon).", "BLYP single point with band energies (8 atoms, 432 k-points, bands at 150 k-points): 10 s on 4 vCPUs (Intel Xeon).", "Together these used 4.8 vCPU-minutes."]}}